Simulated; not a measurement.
{"formula": "RbClO3", "space_group": "R3m", "property": "the optical frequencies, with the atoms that move in each", "method": {"name": "lattice dynamics at Γ, starting from the crystal as relaxed in LAK", "program": "VASP 6.6.1", "run_in": "LAK", "as_run": ["VASP calculated the vibrations at Γ from displacements in LAK, for the relaxed crystal."], "in_general": "The harmonic frequencies at the zone centre of the primitive cell are calculated in the ground state's own method and magnetic order, for a metal or an insulator. They leave out the longitudinal shift, anharmonicity and the rest of the zone, so they can't show that a crystal is stable. Against 15 or more crystals' measurements, r²SCAN's and HSE06's highest frequency was typically 2 or 3% off, more if soft. Our DFT code gives the force constants, or VASP the forces on displaced atoms, from which our own scripts take them. The scripts impose the crystal's symmetry and the acoustic sum rule, and find the modes."}, "notes": ["VASP calculated the vibrations at Γ from displacements in LAK, for the relaxed crystal."], "values": {"lowest_optical_vibration_at_Γ_in_cm⁻¹": 92, "highest_vibration_at_Γ_without_the_longitudinal_shift_in_cm⁻¹": 938}, "structure": {"cell": {"a": 6.021, "c": 7.981}, "sites": [["Rb", "3a", 0, 0, 0], ["Cl", "3a", 0, 0, 0.4682], ["O", "9b", 0.1324, 0.8676, 0.3968]], "relaxed_in": "LAK", "starting_structure": "a measured one from the Crystallography Open Database"}, "notes_on_the_results": {"notes": ["Optical vibrations at Γ in cm⁻¹, each with the element that has the largest share of its kinetic energy: 92 (49% Rb), 115 (×2, 49% Rb), 140 (100% O), 158 (×2, 95% O), 488 (×2, 87% O), 619 (69% O), 938 (×2, 62% O), 938 (73% O). In a polar crystal these are the transverse frequencies.", "Each element's frequency in cm⁻¹, if one of its atoms moved in every primitive cell, all in step, with the other atoms held, as a root mean square over sites and directions: Rb 76, Cl 606 and O 525. The root mean square of all the frequencies at Γ, with the three acoustic ones as zero, is 490 cm⁻¹."]}, "run_times": {"this_calculation": ["VASP, LAK forces in one displaced cell for Γ phonons, 8 runs (5 atoms, 108 k-points): 50 s to 12 min each on 16 vCPUs, summing to 30 min."]}}